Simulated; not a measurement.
{"formula": "Mg2Cd3TeS4", "space_group": "I-4m2", "property": "band gap under pressure", "method": {"name": "r²SCAN+rVV10, from cells of slightly less and more volume with the shape and atoms relaxed, at 0 K", "program": "dft", "known_error": "In our tests of r²SCAN on nine mostly stiff crystals without moments, the gap's dE/d ln V was on average 1.0 eV from the measured one and its dE/dP 7 meV per GPa, though a soft crystal's error per GPa can be many times that."}, "notes": ["The slopes leave out spin–orbit coupling, which can change them.", "The remaining notes are on the crystal's structure and ground state.", "The gap in r²SCAN+rVV10 is typically 20 to 30% too narrow, by our tests."], "values": {"gap_slope_with_pressure_meV_per_GPa": 56.4, "gap_slope_with_log_volume_eV": -3.17, "least_direct_gap_slope_with_log_volume_eV": -2.94, "hydrostatic_bulk_modulus_GPa": 56.3}, "structure": {"cell": {"a": 4.211, "c": 28.906}, "sites": [["Mg", "4e", 0, 0, 0.4066], ["Cd", "2a", 0, 0, 0], ["Cd", "4e", 0, 0, 0.1875], ["Te", "2c", 0, 0.5, 0.25], ["S", "4f", 0, 0.5, 0.0495], ["S", "4f", 0, 0.5, 0.6375]], "relaxed_in": "r²SCAN+rVV10", "starting_structure": "a calculated one, made by putting other elements into a structure from the Materials Project or the Crystallography Open Database and relaxing it with the learned potential PET-OMat"}, "ground_state": {"method": "r²SCAN+rVV10", "program": "dft", "energy_above_hull_meV_per_atom": 51, "band_gap_eV": 1.34, "band_gap_with_spin_orbit_eV": 1.25, "magnetic_order": "none"}, "notes_on_the_results": {"notes": ["With 2% less and more volume (steps of 0.02 in ln V), and the shape and atoms relaxed, the pressure changes by +1.17 and −1.08 GPa, which is a bulk modulus of 56.3 GPa. Each 1% of volume changes a by 0.23% and c by 0.53%.", "The r²SCAN+rVV10 gap changes by +64 meV when squeezed and by −63 meV when stretched, so dE/d ln V is −3.17 eV and dE/dP is 56.4 meV per GPa.", "The least direct gap changes by +59 meV when squeezed and by −59 meV when stretched, so its dE/d ln V is −2.94 eV and its dE/dP is 52.3 meV per GPa."]}, "run_times": {"this_property": ["r²SCAN+rVV10 relaxation in a fixed cell, 7 runs (10 atoms, 243 k-points): from 7 s (1 step) to 20 s (3 steps) on 16 vCPUs (AMD EPYC), summing to 94 s.", "r²SCAN+rVV10 single point with band energies, 3 runs (10 atoms, 49 k-points, bands at 35 k-points): 16 to 26 s each on 4 vCPUs, summing to 66 s.", "Together these used 29 vCPU-minutes."]}}